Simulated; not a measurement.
{"material": "amorphous Zr₀.₇Si₀.₃O₂ on monolayer WSe₂", "family": "amorphous insulators on monolayer channels", "design": {"channel": "WSe2", "host": "Zr", "guest": "Si", "share": 0.3, "nitrogen": 0}, "what": "one periodic stack of amorphous Zr₀.₇Si₀.₃O₂ and monolayer WSe₂, with two interfaces", "formula": "W12Zr28H8O84Se24Si12", "method": "A stack is periodic, with one perfect trigonal prismatic sheet of 12 formula units between the two faces of a film of the insulator. The film was melted and quenched alone by the learned potential PET-MAD, with every mass set to 25 u, and four hydrogens on each face, which extra anions balance (two H₂O in an oxide). Restraints kept it within 21 Å, the anions apart, and each hydrogen on an anion near its face. That potential, with D3's dispersion, laid the sheet on the film and set the stack's height. Then r²SCAN+rVV10 relaxed its atoms for up to about eight steps at Γ, and r²SCAN at one other k-point lined up the sheet and the film's middle by the potentials at their atoms. The insulator's edges are medians over 6 cells of the glass alone, which PET-MAD quenched and r²SCAN relaxed. They are from PBE0 with 1/ε∞ of exact exchange, in one snapshot of PET-MAD's zero-point and 300 K vibrations. The sheet is cut from the 2H crystal, as r²SCAN+rVV10 relaxes that. Its edges are the free sheet's in HSE06, each moved as spin–orbit coupling moves r²SCAN's. The code is our DFT code, but for the crystal, the spin–orbit shifts and the glass's ε∞, which are VASP's.", "check_against_measurements": {"summary": "This method failed its check, against 20 barriers for holes by photoemission on MoS₂ and WS₂ of one or more layers. A change of insulator was 1.31 eV off (root mean square), where 0.5 was allowed and predicting no change gives 1.28. The values were 1.0 eV off, and the worst, one each of TiO₂ and ZnO, 2.5 eV. Three changes of channel on silica were 0.95 eV off, against 0.57. Six conduction edges by internal photoemission were from 0.4 eV too low to 1.4 eV too high. These figures are from before hydrogen was tethered to the anions in the melt. The channel's gap, which the barrier for electrons subtracts, is unchecked, as are the density, the permittivity and the bonds.", "properties": {}}, "caveats": ["The barriers rest on the dipoles of the film's faces, which the potential and the assumed amount of hydrogen set, and the standard errors leave that out. The potential feels no long-range field, and nothing keeps a film unpolarised. So a stack's barriers are for the film's middle, between faces whose own can differ by 2 eV. An insulator that is grown on a sheet may meet it quite differently, and its screening of the sheet's gap isn't included.", "A stack has a gap if r²SCAN gives it over 0.3 eV at its one k-point. The others are averaged in, and the mean is unsound if they are the majority.", "By our own rule, a cell is partly crystallised if its cations' strongest Bragg peak is over half a perfect crystal's. Glassy ones have 0.15 to 0.4 of it, and some lie between.", "The hybrid's gaps of these glasses can miss those of real films by about 2 eV either way. Silica's is 9.9 eV against a measured 8.9 (Afanas'ev and Stesmans, 2000).", "The quick quench leaves defects in some films, such as molecules of water, or silicon with under four anions."], "this_stack": {"electron_barrier_ev": 0.457, "hole_barrier_ev": 4.007, "r2scan_gap_at_one_k_point_ev": 1.976}, "mean_of_all_stacks": {"electron_barrier_ev": 1.121, "hole_barrier_ev": 3.341, "percent_with_a_gap": 100.0}, "partly_crystallised": false, "strongest_bragg_peak_of_the_cations": 0.216, "closest_pair_across_without_hydrogen": {"atoms": "Se–O", "angstrom": 3.04}, "hydrogens_on_no_anion": 0, "oxygens_with_two_or_more_hydrogens": 1, "silicons_with_under_four_anions": 0, "quench_ps": 13.8, "structure_from_learned_potential": {"lattice_angstrom": [[11.424, 0.0, 0.0], [-5.712, 9.894, 0.0], [0.0, 0.0, 27.043]], "sites_fractional": [["W", 0.1567, 0.6743, 0.0557], ["Se", 0.8243, 0.3422, 0.9932], ["Se", 0.8248, 0.3424, 0.1165], ["W", 0.325, 0.0103, 0.0553], ["Se", 0.9915, 0.6751, 0.9936], ["Se", 0.9903, 0.6757, 0.1167], ["W", 0.1585, 0.176, 0.0545], ["Se", 0.8248, 0.8423, 0.9934], ["Se", 0.825, 0.8431, 0.1161], ["W", 0.3248, 0.509, 0.0551], ["Se", 0.9915, 0.1758, 0.9931], ["Se", 0.991, 0.1766, 0.1153], ["W", 0.4918, 0.8424, 0.0555], ["Se", 0.1588, 0.5098, 0.9934], ["Se", 0.1578, 0.5081, 0.1167], ["W", 0.4918, 0.3425, 0.055], ["Se", 0.1583, 0.009, 0.9931], ["Se", 0.1578, 0.0091, 0.1159], ["W", 0.6579, 0.6753, 0.055], ["Se", 0.3252, 0.3427, 0.9933], ["Se", 0.3244, 0.3417, 0.1164], ["W", 0.8243, 0.0092, 0.0546], ["Se", 0.4914, 0.6762, 0.9937], ["Se", 0.4916, 0.6755, 0.1167], ["W", 0.6579, 0.176, 0.055], ["Se", 0.3235, 0.8421, 0.9955], ["Se", 0.3245, 0.8426, 0.1169], ["W", 0.8243, 0.5086, 0.055], ["Se", 0.4913, 0.1757, 0.9935], ["Se", 0.4917, 0.1763, 0.1168], ["W", 0.9914, 0.8421, 0.0548], ["Se", 0.6582, 0.5089, 0.9933], ["Se", 0.6582, 0.5092, 0.1167], ["W", 0.9915, 0.3432, 0.0545], ["Se", 0.6571, 0.0087, 0.9935], ["Se", 0.6586, 0.0095, 0.1165], ["O", 0.08, 0.7363, 0.6493], ["O", 0.3805, 0.8188, 0.8873], ["O", 0.2101, 0.99, 0.6921], ["O", 0.6916, 0.7326, 0.3788], ["O", 0.0253, 0.046, 0.2098], ["O", 0.5479, 0.9617, 0.3785], ["O", 0.0153, 0.2087, 0.5818], ["Si", 0.7041, 0.7008, 0.7244], ["Si", 0.8434, 0.1303, 0.8379], ["O", 0.1266, 0.0853, 0.8171], ["O", 0.9922, 0.9999, 0.3879], ["O", 0.9097, 0.4417, 0.5523], ["O", 0.9399, 0.6087, 0.7264], ["O", 0.6594, 0.0993, 0.5617], ["Zr", 0.738, 0.6244, 0.6084], ["O", 0.3957, 0.678, 0.6608], ["Si", 0.411, 0.9735, 0.7417], ["Zr", 0.1316, 0.9671, 0.7749], ["O", 0.8836, 0.214, 0.4649], ["O", 0.9797, 0.1712, 0.8677], ["O", 0.1344, 0.228, 0.4361], ["Zr", 0.0239, 0.9109, 0.6521], ["O", 0.7188, 0.4124, 0.2938], ["O", 0.2552, 0.1821, 0.3618], ["Zr", 0.2778, 0.7575, 0.6385], ["O", 0.8496, 0.0094, 0.5285], ["O", 0.9289, 0.7956, 0.581], ["O", 0.3625, 0.9222, 0.5989], ["O", 0.6367, 0.7272, 0.4768], ["Si", 0.5653, 0.7242, 0.5298], ["Zr", 0.8108, 0.0722, 0.5967], ["Zr", 0.6884, 0.2072, 0.679], ["O", 0.0949, 0.6139, 0.4797], ["Zr", 0.3632, 0.1603, 0.6608], ["Si", 0.3056, 0.1276, 0.3159], ["Zr", 0.8754, 0.8255, 0.3555], ["O", 0.0602, 0.0137, 0.4936], ["O", 0.9196, 0.4836, 0.4108], ["O", 0.6645, 0.2588, 0.392], ["Zr", 0.042, 0.6969, 0.4226], ["O", 0.54, 0.6018, 0.7189], ["Zr", 0.4722, 0.0007, 0.5331], ["Zr", 0.2751, 0.6506, 0.5097], ["O", 0.4969, 0.2018, 0.5318], ["O", 0.5386, 0.9611, 0.7643], ["O", 0.6986, 0.8417, 0.7304], ["Zr", 0.8686, 0.0434, 0.7141], ["Zr", 0.0444, 0.4101, 0.5925], ["O", 0.0969, 0.4032, 0.5177], ["O", 0.0489, 0.4972, 0.671], ["O", 0.3231, 0.8461, 0.4856], ["O", 0.4835, 0.0998, 0.7035], ["O", 0.9233, 0.7449, 0.4627], ["O", 0.0637, 0.1768, 0.2948], ["O", 0.1514, 0.0948, 0.6197], ["O", 0.8703, 0.1684, 0.3657], ["Zr", 0.4559, 0.4107, 0.5481], ["Zr", 0.7683, 0.458, 0.3639], ["O", 0.7962, 0.7198, 0.6754], ["O", 0.6605, 0.4713, 0.5558], ["O", 0.2086, 0.3835, 0.6226], ["O", 0.8157, 0.2606, 0.8331], ["O", 0.3598, 0.2973, 0.6098], ["O", 0.7302, 0.3373, 0.4883], ["O", 0.0127, 0.7763, 0.8015], ["Zr", 0.0651, 0.2351, 0.3646], ["O", 0.5409, 0.5372, 0.6217], ["Si", 0.281, 0.5807, 0.3927], ["O", 0.9835, 0.9536, 0.7219], ["Zr", 0.7103, 0.1165, 0.4084], ["O", 0.4194, 0.2393, 0.2799], ["Si", 0.1892, 0.2426, 0.5951], ["O", 0.5548, 0.0628, 0.4626], ["Zr", 0.5485, 0.2757, 0.4547], ["O", 0.4621, 0.7246, 0.8003], ["O", 0.854, 0.5006, 0.8103], ["O", 0.9903, 0.2467, 0.697], ["O", 0.4781, 0.4057, 0.4736], ["Si", 0.0771, 0.4011, 0.7169], ["O", 0.5222, 0.0935, 0.8519], ["O", 0.8505, 0.0893, 0.7814], ["Zr", 0.8808, 0.8453, 0.5156], ["O", 0.231, 0.2667, 0.5362], ["O", 0.0131, 0.4188, 0.7679], ["O", 0.1694, 0.8907, 0.4046], ["Zr", 0.3812, 0.4635, 0.6715], ["O", 0.709, 0.0443, 0.6696], ["Zr", 0.3797, 0.931, 0.4136], ["O", 0.8324, 0.5155, 0.6368], ["Zr", 0.1714, 0.066, 0.4276], ["O", 0.15, 0.439, 0.3755], ["O", 0.1766, 0.0273, 0.2822], ["O", 0.3735, 0.0361, 0.339], ["O", 0.4938, 0.8155, 0.5342], ["Si", 0.8616, 0.3717, 0.7885], ["Si", 0.0415, 0.0391, 0.2695], ["Si", 0.9669, 0.5875, 0.6706], ["O", 0.2539, 0.7108, 0.3916], ["O", 0.3329, 0.5815, 0.4509], ["O", 0.1985, 0.6146, 0.582], ["Zr", 0.0325, 0.1867, 0.5005], ["O", 0.3271, 0.9918, 0.7848], ["O", 0.373, 0.298, 0.7035], ["O", 0.7092, 0.0045, 0.8632], ["O", 0.8872, 0.9814, 0.6393], ["Zr", 0.7025, 0.3133, 0.567], ["O", 0.3682, 0.1087, 0.4377], ["O", 0.7602, 0.653, 0.7701], ["O", 0.761, 0.3068, 0.7408], ["O", 0.3383, 0.8286, 0.7122], ["Zr", 0.5423, 0.589, 0.4183], ["Zr", 0.9355, 0.4107, 0.4794], ["Si", 0.8942, 0.639, 0.7797], ["O", 0.4309, 0.5748, 0.5383], ["O", 0.9124, 0.669, 0.3602], ["O", 0.5801, 0.2524, 0.631], ["O", 0.9095, 0.9011, 0.288], ["Zr", 0.5225, 0.8955, 0.8381], ["O", 0.693, 0.7582, 0.5656], ["O", 0.4157, 0.5908, 0.3676], ["O", 0.8356, 0.2691, 0.6192], ["Zr", 0.4863, 0.7612, 0.7299], ["O", 0.2367, 0.4641, 0.7193], ["O", 0.6195, 0.4614, 0.3987], ["H", 0.5113, 0.3018, 0.2898], ["H", 0.0775, 0.136, 0.1968], ["H", 0.7515, 0.4034, 0.2622], ["H", 0.449, 0.0455, 0.3199], ["H", 0.4527, 0.0942, 0.8307], ["H", 0.6097, 0.173, 0.8454], ["H", 0.0413, 0.1446, 0.851], ["H", 0.3313, 0.8474, 0.908]]}, "structure_after_r2scan": {"lattice_angstrom": [[11.424, 0.0, 0.0], [-5.712, 9.894, 0.0], [0.0, 0.0, 27.043]], "sites_fractional": [["W", 0.1249, 0.6835, 0.0483], ["Se", 0.793, 0.3512, 0.9862], ["Se", 0.793, 0.3516, 0.1097], ["W", 0.2935, 0.0198, 0.0478], ["Se", 0.9594, 0.6844, 0.9861], ["Se", 0.959, 0.6849, 0.1098], ["W", 0.1262, 0.1845, 0.0477], ["Se", 0.7934, 0.8521, 0.9859], ["Se", 0.7937, 0.8516, 0.1098], ["W", 0.2931, 0.5183, 0.0478], ["Se", 0.9592, 0.1848, 0.9863], ["Se", 0.9598, 0.185, 0.1094], ["W", 0.4602, 0.8513, 0.0481], ["Se", 0.1261, 0.518, 0.9861], ["Se", 0.1267, 0.5179, 0.1099], ["W", 0.4599, 0.3516, 0.0478], ["Se", 0.1263, 0.0185, 0.9857], ["Se", 0.1272, 0.0179, 0.1091], ["W", 0.6268, 0.6852, 0.0479], ["Se", 0.2928, 0.3514, 0.986], ["Se", 0.293, 0.3513, 0.1095], ["W", 0.7928, 0.0179, 0.048], ["Se", 0.4601, 0.6851, 0.986], ["Se", 0.46, 0.6846, 0.1097], ["W", 0.6261, 0.1846, 0.0481], ["Se", 0.2918, 0.8515, 0.9878], ["Se", 0.2929, 0.8519, 0.1096], ["W", 0.7929, 0.5182, 0.0479], ["Se", 0.4605, 0.1855, 0.9859], ["Se", 0.4598, 0.1854, 0.1098], ["W", 0.9599, 0.8516, 0.0477], ["Se", 0.6266, 0.5184, 0.9861], ["Se", 0.6263, 0.5184, 0.1096], ["W", 0.96, 0.3518, 0.048], ["Se", 0.6261, 0.0181, 0.9864], ["Se", 0.6263, 0.018, 0.1099], ["O", 0.0882, 0.7309, 0.6513], ["O", 0.3726, 0.8095, 0.8818], ["O", 0.2188, 0.9854, 0.6928], ["O", 0.7032, 0.7291, 0.3811], ["O", 0.0307, 0.0519, 0.2099], ["O", 0.5565, 0.9591, 0.3811], ["O", 0.0254, 0.2053, 0.5842], ["Si", 0.713, 0.6971, 0.7271], ["Si", 0.8541, 0.129, 0.8395], ["O", 0.1342, 0.0892, 0.8143], ["O", 0.0006, 0.9946, 0.3891], ["O", 0.9203, 0.4405, 0.5549], ["O", 0.9511, 0.6083, 0.7293], ["O", 0.668, 0.0962, 0.5637], ["Zr", 0.7451, 0.6205, 0.6111], ["O", 0.4037, 0.6752, 0.6633], ["Si", 0.4213, 0.9716, 0.7448], ["Zr", 0.141, 0.9649, 0.7759], ["O", 0.8926, 0.2127, 0.4675], ["O", 0.9943, 0.173, 0.8664], ["O", 0.1412, 0.2231, 0.4381], ["Zr", 0.0323, 0.907, 0.6534], ["O", 0.7257, 0.4128, 0.2961], ["O", 0.2588, 0.1775, 0.3636], ["Zr", 0.2876, 0.7555, 0.6412], ["O", 0.8585, 0.0068, 0.5309], ["O", 0.9356, 0.7914, 0.5834], ["O", 0.3735, 0.9208, 0.6013], ["O", 0.6478, 0.7241, 0.4792], ["Si", 0.5744, 0.7216, 0.5319], ["Zr", 0.8192, 0.0687, 0.599], ["Zr", 0.6991, 0.2054, 0.6814], ["O", 0.1059, 0.6119, 0.4819], ["Zr", 0.3739, 0.1564, 0.6623], ["Si", 0.3117, 0.1274, 0.3169], ["Zr", 0.8855, 0.8242, 0.3548], ["O", 0.0669, 0.0098, 0.4953], ["O", 0.9292, 0.4819, 0.4133], ["O", 0.675, 0.2573, 0.3936], ["Zr", 0.0525, 0.6946, 0.4245], ["O", 0.5495, 0.5985, 0.7206], ["Zr", 0.4812, 0.0003, 0.5351], ["Zr", 0.2856, 0.6492, 0.5124], ["O", 0.507, 0.2004, 0.5335], ["O", 0.5458, 0.9555, 0.7683], ["O", 0.7087, 0.8384, 0.7332], ["Zr", 0.8773, 0.0387, 0.7164], ["Zr", 0.0539, 0.4065, 0.5949], ["O", 0.1052, 0.3996, 0.5203], ["O", 0.0553, 0.4921, 0.6736], ["O", 0.3337, 0.8457, 0.4873], ["O", 0.4945, 0.0965, 0.7058], ["O", 0.9347, 0.7408, 0.4659], ["O", 0.0703, 0.1766, 0.2967], ["O", 0.16, 0.0908, 0.6211], ["O", 0.8802, 0.1651, 0.369], ["Zr", 0.465, 0.4081, 0.5501], ["Zr", 0.7787, 0.4565, 0.3656], ["O", 0.804, 0.715, 0.678], ["O", 0.6696, 0.4679, 0.5588], ["O", 0.2191, 0.3796, 0.6245], ["O", 0.8244, 0.258, 0.8355], ["O", 0.3693, 0.2914, 0.611], ["O", 0.7406, 0.3367, 0.4905], ["O", 0.0211, 0.7761, 0.8044], ["Zr", 0.0756, 0.2332, 0.3664], ["O", 0.5475, 0.5339, 0.6231], ["Si", 0.2905, 0.579, 0.3951], ["O", 0.9911, 0.9474, 0.723], ["Zr", 0.7195, 0.1141, 0.4106], ["O", 0.4263, 0.2448, 0.283], ["Si", 0.1988, 0.2386, 0.5967], ["O", 0.5639, 0.0645, 0.4645], ["Zr", 0.5595, 0.274, 0.4561], ["O", 0.4754, 0.7186, 0.8021], ["O", 0.8649, 0.4993, 0.8131], ["O", 0.9985, 0.2435, 0.6986], ["O", 0.4898, 0.4049, 0.4762], ["Si", 0.0845, 0.3969, 0.7193], ["O", 0.5309, 0.0832, 0.856], ["O", 0.8569, 0.0885, 0.7824], ["Zr", 0.8886, 0.8411, 0.5176], ["O", 0.2396, 0.2634, 0.5378], ["O", 0.0224, 0.4157, 0.7705], ["O", 0.179, 0.8885, 0.4066], ["Zr", 0.3897, 0.4598, 0.6743], ["O", 0.7176, 0.0409, 0.6718], ["Zr", 0.3886, 0.9298, 0.4155], ["O", 0.8393, 0.5107, 0.6403], ["Zr", 0.1792, 0.0621, 0.4298], ["O", 0.1595, 0.4371, 0.3781], ["O", 0.1848, 0.0302, 0.2819], ["O", 0.3801, 0.0363, 0.34], ["O", 0.5038, 0.8139, 0.5353], ["Si", 0.8708, 0.3694, 0.7913], ["Si", 0.0496, 0.0419, 0.2689], ["Si", 0.9749, 0.5837, 0.6735], ["O", 0.264, 0.7095, 0.3936], ["O", 0.3407, 0.5798, 0.4534], ["O", 0.2085, 0.6114, 0.5846], ["Zr", 0.0403, 0.1838, 0.5026], ["O", 0.3364, 0.9934, 0.7864], ["O", 0.3826, 0.2939, 0.705], ["O", 0.7222, 0.0028, 0.8652], ["O", 0.8959, 0.978, 0.6411], ["Zr", 0.7129, 0.3109, 0.5691], ["O", 0.3765, 0.1081, 0.4397], ["O", 0.7688, 0.6492, 0.7728], ["O", 0.7715, 0.3064, 0.7431], ["O", 0.348, 0.8271, 0.7147], ["Zr", 0.5539, 0.5865, 0.4201], ["Zr", 0.9459, 0.4096, 0.4819], ["Si", 0.9043, 0.6375, 0.7827], ["O", 0.4391, 0.5725, 0.54], ["O", 0.9227, 0.6678, 0.3624], ["O", 0.5901, 0.2484, 0.6329], ["O", 0.9195, 0.9021, 0.2881], ["Zr", 0.5334, 0.8874, 0.8425], ["O", 0.7011, 0.755, 0.5682], ["O", 0.4253, 0.588, 0.3703], ["O", 0.8448, 0.2653, 0.6211], ["Zr", 0.4955, 0.7593, 0.7329], ["O", 0.2445, 0.46, 0.7211], ["O", 0.6294, 0.4573, 0.4013], ["H", 0.5196, 0.302, 0.2927], ["H", 0.0603, 0.1409, 0.1969], ["H", 0.7521, 0.4114, 0.2626], ["H", 0.4502, 0.0387, 0.3194], ["H", 0.4611, 0.0857, 0.8356], ["H", 0.6178, 0.1645, 0.8507], ["H", 0.0545, 0.1452, 0.8491], ["H", 0.3284, 0.8353, 0.9062]]}, "definitions": "The barrier for holes is the channel's valence edge less the insulator's, and that for electrons is the insulator's conduction edge less the channel's. By our own rule, the glass's valence edge passes over one filled level for every 20 anions, which in oxides usually puts it 0.2 to 0.7 eV under the highest, and with nitrogen can put it further. Its conduction edge passes over up to as many empty levels that are spread over fewer than ten atoms.", "run_times": ["r²SCAN and HSE06 on the channel in our DFT code, 2 runs (3 to 12 atoms): 24 to 45 s each on 16 vCPUs (AMD EPYC, Intel Xeon).", "melt, quench and vibrations of the glass with PET-MAD, 6 runs (102 atoms): 1,764 to 1,959 s each on 4 vCPUs (AMD EPYC).", "r²SCAN relaxation of the glass in our DFT code, 6 runs (102 atoms): 129 to 312 s each on 16 vCPUs (AMD EPYC, Intel Xeon).", "levels of the glass in our DFT code, once with HSE06 and twice with dielectric-dependent PBE0, 6 runs (102 atoms): 191 to 314 s each on 16 vCPUs (AMD EPYC, Intel Xeon).", "melt and quench of the film with PET-MAD, 16 runs (132 atoms): 923 to 4,598 s each on 4 vCPUs (AMD EPYC, Intel Xeon).", "relaxation of the sheet on the film with PET-MAD and D3, 16 runs (168 atoms): 529 to 908 s each on 4 vCPUs (AMD EPYC).", "r²SCAN+rVV10 relaxation of the stack in our DFT code, 16 runs (168 atoms): 75 to 250 s each on 16 vCPUs (AMD EPYC, Intel Xeon)."]}